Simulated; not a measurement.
{"formula": "CoPt", "space_group": "P4/mmm", "property": "surface energy and work function", "of": {"face": "(1 0 0)", "termination": "half a plane of Co, with Pt at 1.34 Å beneath it as cut"}, "method": {"name": "r²SCAN on a slab", "program": "dft", "known_error": "In our r²SCAN tests on four faces of Fe and Ni, work functions were 0.25 to 1.0 eV too low, and Fe's mean surface energy matched measurement; other magnets' are untested."}, "notes": ["The slab was started in the crystal's magnetic order, and no other was tried at the face.", "The surface stress is rough: in our test on one face of a metal, it went from 0.8 to 1.9 N/m with the mesh and the thickness.", "The moments are sizes, for each element's outermost atoms, however deep those lie. Each is within a sphere whose radius is about 0.4 of its atom's shortest bond, so a change in that bond at the face changes the value by that alone.", "The cut leaves half of one plane on each side, and a face that ends in a whole plane can have very different values.", "The cut breaks 40.1 Co–Pt (2.66 Å), 10.0 Co–Co (2.68 Å) and 10.0 Pt–Pt (2.68 Å) bonds per nm², for the two new faces together.", "The slab is bare and stoichiometric. A learned potential (PET-OMat) chose its cut and starting positions, from which r²SCAN relaxed it. A reconstruction may have been missed, and no other thickness was tried.", "The values leave out spin–orbit coupling.", "The remaining notes are on the crystal's structure and ground state.", "r²SCAN puts the magnetic metals Cr, Fe and Co too low in energy beside many of their compounds, so one that has been made can seem unstable, most of all where that element is among its competing phases.", "r²SCAN can give a metal moments that are too large, or that the real one lacks, and can choose the wrong order."], "structure": {"cell": {"a": 2.675, "c": 3.732}, "sites": [["Co", "1a", 0, 0, 0], ["Pt", "1d", 0.5, 0.5, 0.5]], "relaxed_in": "r²SCAN", "starting_structure": "a measured one from the Crystallography Open Database", "slab": {"atoms": 24, "thickness_A": 16.1, "surface_cell": {"a": 2.68, "b": 7.46, "gamma": 90.0}}}, "values": {"surface_energy_J_per_m2": 2.2, "work_function_eV": 4.67, "tensile_surface_stress_averaged_over_directions_N_per_m": 1.5, "outer_atoms_move_out_from_slab_middle_A": {"Co": -0.28}, "moment_within_spheres_of_topmost_atoms_μB": {"Co": 2.2, "Pt": 0.4}, "their_moment_within_spheres_in_the_crystal_μB": {"Co": 2.2, "Pt": 0.39}}, "ground_state": {"method": "r²SCAN", "program": "dft", "energy_above_hull_meV_per_atom": 3, "magnetic_order": "ferromagnetic"}, "notes_on_the_results": {"notes": ["Another cut of this face gives 2.12 J/m², as the mean of its two sides."]}, "run_times": {"this_property": ["The learned potential PET-OMat, first guess at the structure, which DFT may not use (2 atoms): 11 s on 4 vCPUs (AMD EPYC).", "The learned potential PET-OMat, screening and relaxations of candidate slabs, 3 runs (at most 96 atoms): from 20 s (1 face) to 77 s (12 faces) on 16 vCPUs (AMD EPYC), summing to 2.0 min.", "r²SCAN relaxation in a fixed cell, 4 runs (spin-polarised, cell with vacuum): from 40 s (8 atoms, 196 k-points, 3 steps) to 6.8 min (24 atoms, 70 k-points, 4 steps) on 16 vCPUs, summing to 18 min.", "r²SCAN single point, 3 runs (spin-polarised, cell with vacuum): from 1.7 min (14 atoms, 252 k-points) to 4.2 min (12 atoms, 315 k-points) on 16 vCPUs, summing to 9.0 min.", "r²SCAN single point, 5 runs (spin-polarised): from 34 s (2 atoms, 7,938 k-points) to 3.0 min (8 atoms, 441 k-points, cell with vacuum) on 4 vCPUs, summing to 9.1 min.", "Together these used 8.4 vCPU-hours.", "These runs were for 4 cuts of its faces together."]}}